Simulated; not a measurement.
{"formula": "As", "space_group": "Im-3m", "property": "Bader charges", "method": {"name": "r²SCAN, with Bader's analysis of the density", "program": "our DFT code", "known_error": "In our tests on over 100 crystals, our DFT code's and VASP's mean charges of an element differed by 0.01 e in the median, and by about 0.3 e at most, in perchlorates, where our DFT code's match a calculation with all the electrons."}, "notes": ["A Bader charge is not an oxidation state: in a salt it's usually smaller, and in an alloy it also counts how the atoms share the space.", "Our own script averages the atoms' charges, and gives any maximum of the density on a bond between two like atoms of a non-metal or metalloid to those atoms.", "Electrons between the atoms, as in an electride, count as an atom's unless the density has a maximum there."], "structure": {"cell": {"a": 3.35}, "sites": [["As", "2a", 0, 0, 0]], "relaxed_in": "r²SCAN", "starting_structure": "a calculated one from the Materials Cloud three-dimensional crystals database, as copied in the data set Massive Atomic Diversity"}, "values": {"mean_charges_e": {"As": 0.0}, "mean_basin_volumes_Å3": {"As": 18.8}}, "ground_state": {"method": "r²SCAN", "program": "our DFT code", "energy_above_hull_meV_per_atom": 623, "magnetic_order": "none"}, "notes_on_the_results": {"notes": ["The remaining notes are on the crystal's structure and ground state.", "The crystal lies 623 meV per atom above another structure of this formula, one from the Materials Project in space group R-3m, whose strongest bonds, judged by their lengths, form layers."]}, "run_times": {"this_property": ["Our DFT code, r²SCAN single point with Bader charges (1 atom, 23×23×23 k-mesh): 4 s on 4 vCPUs (AMD EPYC)."]}}